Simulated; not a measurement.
{"formula": "YRhGa5", "space_group": "P4/mmm", "property": "optical response and colour of a metal", "method": {"name": "r²SCAN", "program": "dft", "known_error": "In our tests on 21 metals, its reflectance near 633 nm missed the measured one by 4 percentage points in the median, but by 19 to 28 in copper, TiN and AuAl₂, and in an earlier test by 38 in VN."}, "notes": ["The spectrum is that of independent particles, without local fields or spin–orbit coupling. The free electrons' damping isn't calculated, but taken as 0.1 eV. The transitions between bands are smeared by 0.1 eV, and their lifetimes, which would smooth peaks and dips, are left out.", "A reflectance is a flat surface's at normal incidence, and the colour is that of its mirror reflection in daylight. They and ε are means over polarisations. The film is free-standing and has that mean ε, and the sunlight is AM1.5G. The sphere is far smaller than the wavelength, and a value for a range is a mean over photon energy.", "The lowest plasmon is taken as the first energy at which ε₁ rises through zero with an ε₂ under 2, or under 5 if that zero is sharp. The strongest peak of energy loss can lie far higher. Over 8 eV ε₁ often grazes zero, so the plasmon can be many eV wide, and another zero could have counted. Its energy hasn't been tested against measurement."], "values": {"unscreened_plasma_energy_of_free_electrons_eV": 5.23, "least_unscreened_plasma_energy_over_polarisations_eV": 4.48, "polarisation_of_plasmon_and_onset": "across c", "lowest_plasmon_eV": 14.4, "interband_onset_eV": null, "reflectance_percent": {"450 nm": 56, "550 nm": 58, "633 nm": 58, "650 nm": 57}, "permittivity_at_633_nm": {"ε1": 1.2, "ε2": 25}, "interband_ε2": {"0.5 eV": 43, "0.75 eV": 34, "1 eV": 30, "1.25 eV": 23, "1.5 eV": 25, "2 eV": 24, "3 eV": 18, "5 eV": 9.3}, "colour_CIELAB": {"L*": 81, "a*": 0, "b*": 2, "C*": 2}, "sunlight_absorbed_by_an_opaque_piece_percent": 39, "daylight_through_a_10_nm_film_percent": 19, "width_of_hyperbolic_range_eV": 0.0, "absorption_of_a_small_sphere_in_water_um2_per_um3": {"400 to 700 nm": 13, "700 to 1350 nm": 5.2}, "mean_interband_ε2_from_800_to_2500_nm": 30}, "structure": {"cell": {"a": 4.292, "c": 6.822}, "sites": [["Y", "1a", 0, 0, 0], ["Rh", "1b", 0, 0, 0.5], ["Ga", "1c", 0.5, 0.5, 0], ["Ga", "4i", 0, 0.5, 0.3044]], "relaxed_in": "r²SCAN", "starting_structure": "a calculated one from the Open Quantum Materials Database"}, "ground_state": {"method": "r²SCAN", "program": "dft", "energy_above_hull_meV_per_atom": 14, "magnetic_order": "none"}, "notes_on_the_results": {"notes": ["The free electrons' plasma energy is 5.23 eV (5.6 across c and 4.5 along c). The plasmon is given for light polarised across c, where the crystal conducts best. With the transitions between bands, the lowest plasmon lies at 14.40 eV, where that polarisation's ε₁ rises through zero and ε₂, with the free electrons' part, is 0.47.", "For light polarised across c, the ε₂ of the transitions between bands is already over 1 at 0.3 eV, the lowest energy that is looked at, so no onset is given. A clear window, in which it stays under 1 just above the plasmon, is looked for only where the plasmon lies under 5 eV.", "At 633 nm, by axis, ε is −4.3 + 25i across c and 12 + 24i along c. Depending on the polarisation, it reflects 61% across c and 52% along c, a contrast of 9 points.", "The absorption of a small sphere of it in water has no strong, clear peak between 0.5 and 5 eV, but rises to 61 μm² per μm³ by 5 eV. The sphere's plasmon needs ε₁ near −3.5 and a small ε₂.", "From 1.15 eV to 2.54 eV, ε₁ is negative for one polarisation and positive for another. But to count as hyperbolic it has to be larger in size than ε₂ in both, and no such range is 0.05 eV wide. Within that stretch it comes nearest at 2.16 eV, where ε is −7.0 + 20i across c and 10 + 30i along c."]}, "run_times": {"this_property": ["r²SCAN single point with independent-particle optics (7 atoms, 490 k-points, 245-point k-mesh for the optics, 96 bands, k·p interpolation between the k-points): 51 s on 4 vCPUs (AMD EPYC)."]}}